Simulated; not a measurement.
{"series": "the step X–H + H on an anion → bare X + H₂, in a cell of charge +1 (X is the site's own atom), at the dangling bonds in a stack of Al₂O₃ on Ga-terminated GaAs(001)", "what_changes": "the site", "about": "These values are gathered from the members' own records, and the series may have further members that aren't given here. A pair of members is compared in the methods that have both. The methods disagree on it if two put it in opposite orders, each by more than any stated margin, and it's otherwise too close to tell if one is within that margin. Signs are counted likewise. A percentage is null where the mean size is within the margin. Agreement between methods doesn't show that they're right.", "quantities": [{"quantity": "the barrier from the start, in eV", "methods_and_checks": ["Plane-wave PAW DFT, with waves that fade out about a cutoff of 510 eV and end at 561, the one k-point (¼, ¼, ¼) and 0.01 eV of Gaussian smearing. A learned potential proposed each route, and r²SCAN and HSE06 each relaxed its ends and its elastic band, unless a member's note says otherwise. The other hybrids are single points on HSE06's path, and the other functionals on r²SCAN's. Each member has its own lowest route, so the partner atoms can differ, as well as what the series changes. A route has a start and an end. Each is this route's own local minimum, with the reactants or the products side by side, and their lowest form can lie well under it. A site alone was relaxed once from the clean stack's structure, with no search for lower forms. Against 10 measured activation energies of H₂'s reaction with dangling bonds and of the H's loss, with zero-point terms, HSE06 was 0.35 eV off on average (16% of their size). That missed our marks, but beat predicting no change between like cases. The others' mean misses were: HISS 0.36 eV (17%), r²SCAN 0.39 eV (18%). At the Si and Ge of a channel, its barriers counted from H₂ in the gas were on average 0.33 eV too low (21%), and its energies to free an H atom 0.48 eV too high (18%). Some of the measured barriers count from H₂ dissolved in the oxide, which could move that first error by 0.1 eV (6%) either way. Those are all in Si, SiGe, SiC or SiO₂, and no other material's, passivant's or step's energy was checked. For Al₂O₃ on Ga-terminated GaAs(001), the HSE06 barrier for holes from GaAs into amorphous Al₂O₃, as a mean over its interfaces, is 0.04 eV (1%) under the median of 3 laboratories' measurements, which span 0.7 eV. For Al₂O₃ on Ga-terminated GaAs(001), the HSE06 barrier for electrons from the valence edge of GaAs into amorphous Al₂O₃, as a mean over its interfaces, is 0.83 eV (24%) under the median of 2 laboratories' measurements. "], "members": [{"member": "a dangling bond on Ga, backed by two As and one O, at H115, 0.8 Å into the GaAs from interface 1, the upper cation-terminated (001) face of GaAs under Al₂O₃", "HSE06": 0.77, "HISS": 0.86, "r²SCAN": 0.68}, {"member": "a dangling bond on Ga, backed by two As and one O, at H121, 0.5 Å into the GaAs from interface 2, the lower cation-terminated (001) face of GaAs under Al₂O₃", "HSE06": 0.89, "HISS": 1.03, "r²SCAN": 0.77}], "agreement": {"margin": 0.05, "all methods": {"on_each_member's_sign": {"agree": 2, "disagree": 0}, "on_each_pair's_order": {"agree": 1, "disagree": 0}}, "HISS against HSE06": {"on_each_member's_sign": {"agree": 2, "disagree": 0}, "on_each_pair's_order": {"agree": 1, "disagree": 0}, "mean_difference": 0.115, "mean_absolute_difference_as_percent_of_the_mean_size": 13.9, "mean_absolute_difference_in_changes_between_members_as_percent_of_their_mean_size": 41.7}, "r²SCAN against HSE06": {"on_each_member's_sign": {"agree": 2, "disagree": 0}, "on_each_pair's_order": {"agree": 1, "disagree": 0}, "mean_difference": -0.105, "mean_absolute_difference_as_percent_of_the_mean_size": 12.7, "mean_absolute_difference_in_changes_between_members_as_percent_of_their_mean_size": 25.0}}}, {"quantity": "the reverse barrier, in eV", "methods_and_checks": ["Plane-wave PAW DFT, with waves that fade out about a cutoff of 510 eV and end at 561, the one k-point (¼, ¼, ¼) and 0.01 eV of Gaussian smearing. A learned potential proposed each route, and r²SCAN and HSE06 each relaxed its ends and its elastic band, unless a member's note says otherwise. The other hybrids are single points on HSE06's path, and the other functionals on r²SCAN's. Each member has its own lowest route, so the partner atoms can differ, as well as what the series changes. A route has a start and an end. Each is this route's own local minimum, with the reactants or the products side by side, and their lowest form can lie well under it. A site alone was relaxed once from the clean stack's structure, with no search for lower forms. Against 10 measured activation energies of H₂'s reaction with dangling bonds and of the H's loss, with zero-point terms, HSE06 was 0.35 eV off on average (16% of their size). That missed our marks, but beat predicting no change between like cases. The others' mean misses were: HISS 0.36 eV (17%), r²SCAN 0.39 eV (18%). At the Si and Ge of a channel, its barriers counted from H₂ in the gas were on average 0.33 eV too low (21%), and its energies to free an H atom 0.48 eV too high (18%). Some of the measured barriers count from H₂ dissolved in the oxide, which could move that first error by 0.1 eV (6%) either way. Those are all in Si, SiGe, SiC or SiO₂, and no other material's, passivant's or step's energy was checked. For Al₂O₃ on Ga-terminated GaAs(001), the HSE06 barrier for holes from GaAs into amorphous Al₂O₃, as a mean over its interfaces, is 0.04 eV (1%) under the median of 3 laboratories' measurements, which span 0.7 eV. For Al₂O₃ on Ga-terminated GaAs(001), the HSE06 barrier for electrons from the valence edge of GaAs into amorphous Al₂O₃, as a mean over its interfaces, is 0.83 eV (24%) under the median of 2 laboratories' measurements. "], "members": [{"member": "a dangling bond on Ga, backed by two As and one O, at H115, 0.8 Å into the GaAs from interface 1, the upper cation-terminated (001) face of GaAs under Al₂O₃", "HSE06": 0.06, "HISS": 0.02, "r²SCAN": 0.07}, {"member": "a dangling bond on Ga, backed by two As and one O, at H121, 0.5 Å into the GaAs from interface 2, the lower cation-terminated (001) face of GaAs under Al₂O₃", "HSE06": 0.29, "HISS": 0.26, "r²SCAN": 0.28}], "agreement": {"margin": 0.05, "all methods": {"on_each_member's_sign": {"agree": 1, "disagree": 0, "too_close_to_tell": 1}, "on_each_pair's_order": {"agree": 1, "disagree": 0}}, "HISS against HSE06": {"on_each_member's_sign": {"agree": 1, "disagree": 0, "too_close_to_tell": 1}, "on_each_pair's_order": {"agree": 1, "disagree": 0}, "mean_difference": -0.035, "mean_absolute_difference_as_percent_of_the_mean_size": 20.0, "mean_absolute_difference_in_changes_between_members_as_percent_of_their_mean_size": 4.3}, "r²SCAN against HSE06": {"on_each_member's_sign": {"agree": 2, "disagree": 0}, "on_each_pair's_order": {"agree": 1, "disagree": 0}, "mean_difference": 0.0, "mean_absolute_difference_as_percent_of_the_mean_size": 5.7, "mean_absolute_difference_in_changes_between_members_as_percent_of_their_mean_size": 8.7}}}, {"quantity": "the reaction energy, in eV", "methods_and_checks": ["Plane-wave PAW DFT, with waves that fade out about a cutoff of 510 eV and end at 561, the one k-point (¼, ¼, ¼) and 0.01 eV of Gaussian smearing. A learned potential proposed each route, and r²SCAN and HSE06 each relaxed its ends and its elastic band, unless a member's note says otherwise. The other hybrids are single points on HSE06's path, and the other functionals on r²SCAN's. Each member has its own lowest route, so the partner atoms can differ, as well as what the series changes. A route has a start and an end. Each is this route's own local minimum, with the reactants or the products side by side, and their lowest form can lie well under it. A site alone was relaxed once from the clean stack's structure, with no search for lower forms. Against 10 measured activation energies of H₂'s reaction with dangling bonds and of the H's loss, with zero-point terms, HSE06 was 0.35 eV off on average (16% of their size). That missed our marks, but beat predicting no change between like cases. The others' mean misses were: HISS 0.36 eV (17%), r²SCAN 0.39 eV (18%). At the Si and Ge of a channel, its barriers counted from H₂ in the gas were on average 0.33 eV too low (21%), and its energies to free an H atom 0.48 eV too high (18%). Some of the measured barriers count from H₂ dissolved in the oxide, which could move that first error by 0.1 eV (6%) either way. Those are all in Si, SiGe, SiC or SiO₂, and no other material's, passivant's or step's energy was checked. For Al₂O₃ on Ga-terminated GaAs(001), the HSE06 barrier for holes from GaAs into amorphous Al₂O₃, as a mean over its interfaces, is 0.04 eV (1%) under the median of 3 laboratories' measurements, which span 0.7 eV. For Al₂O₃ on Ga-terminated GaAs(001), the HSE06 barrier for electrons from the valence edge of GaAs into amorphous Al₂O₃, as a mean over its interfaces, is 0.83 eV (24%) under the median of 2 laboratories' measurements. "], "members": [{"member": "a dangling bond on Ga, backed by two As and one O, at H115, 0.8 Å into the GaAs from interface 1, the upper cation-terminated (001) face of GaAs under Al₂O₃", "HSE06": 0.71, "HISS": 0.83, "r²SCAN": 0.61}, {"member": "a dangling bond on Ga, backed by two As and one O, at H121, 0.5 Å into the GaAs from interface 2, the lower cation-terminated (001) face of GaAs under Al₂O₃", "HSE06": 0.6, "HISS": 0.77, "r²SCAN": 0.5}], "agreement": {"margin": 0.05, "all methods": {"on_each_member's_sign": {"agree": 2, "disagree": 0}, "on_each_pair's_order": {"agree": 1, "disagree": 0}}, "HISS against HSE06": {"on_each_member's_sign": {"agree": 2, "disagree": 0}, "on_each_pair's_order": {"agree": 1, "disagree": 0}, "mean_difference": 0.145, "mean_absolute_difference_as_percent_of_the_mean_size": 22.1, "mean_absolute_difference_in_changes_between_members_as_percent_of_their_mean_size": 45.5}, "r²SCAN against HSE06": {"on_each_member's_sign": {"agree": 2, "disagree": 0}, "on_each_pair's_order": {"agree": 1, "disagree": 0}, "mean_difference": -0.1, "mean_absolute_difference_as_percent_of_the_mean_size": 15.3, "mean_absolute_difference_in_changes_between_members_as_percent_of_their_mean_size": 0.0}}}]}